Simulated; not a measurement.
{"formula": "Ni3Ir3Ga2", "space_group": "Pmmm", "property": "Bader charges", "method": {"name": "r²SCAN, with Bader's analysis of the density", "program": "our DFT code", "known_error": "In our tests on over 100 crystals, our DFT code's and VASP's mean charges of an element differed by 0.01 e in the median, and by about 0.3 e at most, in perchlorates, where our DFT code's match a calculation with all the electrons."}, "notes": ["Sites are numbered by element in the order of the structure's list, and are given only where an element's atoms differ by 0.05 e or more.", "A Bader charge is not an oxidation state: in a salt it's usually smaller, and in an alloy it also counts how the atoms share the space.", "Our own script averages the atoms' charges, and gives any maximum of the density on a bond between two like atoms of a non-metal or metalloid to those atoms.", "Electrons between the atoms, as in an electride, count as an atom's unless the density has a maximum there.", "The values leave out spin–orbit coupling.", "The remaining notes are on the crystal's structure and ground state.", "r²SCAN can give a metal moments that are too large, or that the real one lacks, and can choose the wrong order."], "caution": "The crystal's structure or ground state is in some doubt; see the notes after the results.", "structure": {"cell": {"a": 4.164, "b": 4.177, "c": 5.855}, "sites": [["Ni", "1a", 0, 0, 0], ["Ni", "2s", 0.5, 0, 0.2407], ["Ir", "1c", 0, 0, 0.5], ["Ir", "1f", 0.5, 0.5, 0], ["Ir", "1h", 0.5, 0.5, 0.5], ["Ga", "2r", 0, 0.5, 0.2444]], "relaxed_in": "r²SCAN", "starting_structure": "a calculated one from the Alexandria database"}, "values": {"mean_charges_e": {"Ni": 0.19, "Ir": -0.71, "Ga": 0.78}, "charges_of_unlike_sites_e": {"Ni1": 0.02, "Ni2": 0.28, "Ir1": -0.7, "Ir2": -0.82, "Ir3": -0.61}, "mean_basin_volumes_Å3": {"Ni": 10.3, "Ir": 17.1, "Ga": 9.8}}, "ground_state": {"method": "r²SCAN", "program": "our DFT code", "energy_above_hull_meV_per_atom": 48, "magnetic_order": "antiferromagnetic", "kind_of_order_is_decided_in_this_method": false}, "notes_on_the_results": {"notes": ["The remaining notes are on the crystal's structure and ground state.", "The magnetic order is undecided, since the lowest states are too close to rank with confidence."]}, "run_times": {"this_property": ["Our DFT code, r²SCAN single point with Bader charges (16 atoms, 420 k-points, spin-polarised): 57 s on 16 vCPUs (Intel Xeon)."]}}